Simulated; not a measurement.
{"formula": "ScZrN2", "space_group": "P4/mmm", "property": "dilute substitutional solute", "of": {"solute": "Cu"}, "method": {"name": "r²SCAN supercell, relaxed in a fixed cell and corrected for its strain", "program": "dft", "known_error": "In pure non-magnetic metals, plain r²SCAN missed 22 measured heats of solution by 0.13 eV on average and up to 0.5, 32 changes of volume by 0.6 Å³ and up to 3.8, with transition metals' the worst, and 18 bindings with a vacancy by 0.07 eV and up to 0.2, and all three heats at saturation were 0.3 to 0.7 eV too high; no compound was checked."}, "notes": ["One atom of Cu took the place of one of Sc or Zr or N in a supercell of 68 atoms that repeats every 9.6 Å, and the atoms were relaxed in the fixed cell. Each of four unlike sites was calculated.", "An element's sites are numbered in the order in which the structure lists them."], "structure": {"cell": {"a": 3.213, "c": 4.532}, "sites": [["Sc", "1a", 0, 0, 0], ["Zr", "1d", 0.5, 0.5, 0.5], ["N", "1b", 0, 0, 0.5], ["N", "1c", 0.5, 0.5, 0]], "relaxed_in": "r²SCAN", "starting_structure": "a calculated one, made by putting other elements into a structure from the Materials Project or the Crystallography Open Database and relaxing it with the learned potential PET-OMat"}, "values": {"replaces": "Sc", "heat_of_solution_from_its_element_eV": 1.35, "chemical_potential_of_the_replaced_atom_for_that_heat_from_its_element_eV": -3.49, "heat_of_solution_at_saturation_eV": 1.35, "change_of_volume_Å3_per_solute_atom": -0.4}, "ground_state": {"method": "r²SCAN", "program": "dft", "energy_above_hull_meV_per_atom": 0, "magnetic_order": "none"}, "notes_on_the_results": {"notes": ["Its heat of solution on Sc is 1.35 eV, counted from fcc Cu (space group Fm-3m). That is for the growth of the host that favours the solute most, with a chemical potential, counted from the element at 0 K, of −3.49 eV for Sc, in equilibrium with N₂ gas at 1000 K and 1 bar and solid ZrN from our own calculations. The heat would be 1.69 eV on Zr, 2.99 eV on N1 and 3.05 eV on N2, in the growth that favours each. So those differences needn't be site preferences. The Cu prefers the site of Sc to that of Zr by 0.41 eV where the host is grown poorest in Sc, the site of Sc to that of Zr by 0.27 eV where it is poorest in Zr, and the site of N1 to that of Sc by 1.21 eV where it is poorest in N. None of the compounds of Cu that were calculated would form first in that growth, so the heat at saturation is the same. The higher the heat at saturation, the less dissolves.", "With the Cu on Sc, relaxing moves the nearest atoms: 6 N by 0.09 Å outwards on average. The Cu ends 0.46 Å off the site, and as nearest neighbours has 6 N at 2.11 to 2.70 Å. By the cell's stress and the host's bulk modulus, each atom of Cu would shrink the crystal by 0.4 Å³, or 4% of a mean atom's volume. The Cu has next to no moment.", "On Zr the Cu would change the volume by −0.8 Å³, and has 6 N at 2.07 to 2.73 Å. On N1 it would change the volume by +12.0 Å³, and has 2 Sc at 2.40 Å and 4 Zr at 2.40 Å. On N2 it would change the volume by +10.7 Å³, and has 2 Zr at 2.41 Å and 4 Sc at 2.42 Å.", "No site between the atoms was calculated. Each cell was relaxed again after the Cu had been pushed 0.3 Å off its place, so that no symmetry could hold it. That lowered the cell's energy by 0.08 eV for the lone Cu on Sc and 0.09 eV for the lone Cu on Zr, and the results above are for those forms. A lower form may still have been missed. Zero-point motion and the entropy of vibrations are left out."]}, "run_times": {"this_property": ["Choice of a supercell: 4 s on 16 vCPUs (AMD EPYC).", "r²SCAN single point, 3 runs (4 atoms, 3,570 k-points): 61 s to 1.8 min each on 4 vCPUs (Intel Xeon), summing to 4.2 min.", "r²SCAN single point, 10 runs (68 atoms): from 60 s (3×3×3 k-mesh, spin-polarised) to 5.7 min (210 k-points) on 16 vCPUs, summing to 31 min.", "r²SCAN single point, 2 runs (68 atoms, 3×3×3 k-mesh, spin-polarised): 6 s each on one H100 GPU.", "r²SCAN relaxation in a fixed cell, 11 runs (68 atoms, 3×3×3 k-mesh): from 24 s (4 steps) to 1.7 min (5 steps) on 16 vCPUs, summing to 9.8 min.", "r²SCAN relaxation in a fixed cell, 3 runs (68 atoms, 3×3×3 k-mesh): from 5 s (6 steps) to 6 s (5 steps) on one H100 GPU, summing to 17 s.", "Together these used 11 vCPU-hours and 29 s of an H100.", "Its runs, timed or not, include those on the perfect crystal, but not any shared ones behind its elements' energies and its competing phases."]}}